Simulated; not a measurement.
{"title": "Selective deposition: MoCl₅ [molybdenum pentachloride] on a layer of the inhibitor thiophene on bare TiN(100)", "layer": {"each_molecule_binds_by": "thiophene → C₄H₃S* + ½ H₂", "molecules_in_the_full_cell": 7, "molecules_per_nm2": 3.9, "note": "The layer is taken as given here, whether or not it would form and last at a process's temperature."}, "notation": "A star marks what is bound to the surface, and an inhibitor's group is written as its formula in square brackets.", "series": [{"series": "Selective deposition: MoCl₅ [molybdenum pentachloride] on a layer of thiophene on each surface", "what_changes": "the surface"}, {"series": "Selective deposition: each precursor on a layer of thiophene on bare TiN(100)", "what_changes": "the precursor"}, {"series": "Selective deposition: MoCl₅ [molybdenum pentachloride] on a layer of each inhibitor on bare TiN(100)", "what_changes": "the inhibitor"}], "method": {"slab": "The slab was cut from the bulk crystal, with 4 atomic layers. The lowest 2 are held at the bulk's places. Its pattern was then repeated in a wider cell. Learned potentials proposed the layer's packing. For this record DFT relaxed all but the 80 held atoms of the slab's 216 (Ti₈₀C₂₈H₂₁N₈₀S₇), in a periodic cell of 13.36 by 13.36 Å at 90° (1.78 nm²) that is 27.5 Å high. Those atoms and that height are the full layer's.", "dft": "Plane-wave PAW DFT, with a cutoff of 510 eV (around which the plane waves fade out), a 2×2 mesh of k-points shifted from Γ by 0.5 and 0.5 of a step, Gaussian smearing of 0.2 eV and a dipole correction. Each gas is one molecule in a box, at the same cutoff. Structures were converged on r²SCAN+rVV10's own forces, to 0.05 eV/Å, or at worst 0.1, unless a doubt says otherwise, by our optimiser, in which a learned potential only chooses the next point. Each energy is then a single point with a search for lower electronic states, magnetic ones included. The values in optB88-vdW and rev-vdW-DF2 are such single points on r²SCAN+rVV10's structures, and not those methods' own minima or saddles.", "search": "The structures were proposed by the potential PET-MAD (PET-MAD-S 1.6, learned from r²SCAN without spin), with D3(BJ) added. For binding, the whole precursor was dropped on the layer from up to 24 starts, and the lowest were briefly annealed with the layer. A reaction's own start counts as bound too, unless the potential's way in to it has a hump that would hinder it. A lower start behind such a hump is noted, or listed as a reaction if it binds by over 1.8 eV. Each search's energies count from the lowest, in DFT, of a few forms of the layer alone, among them any lower one that it had itself made. These reactions were searched, unless a note says otherwise: the sort that is fastest on the clean face and up to two others, at the roomiest places that the layer leaves, and the likeliest of a few sorts of attack on the inhibitor. For each, the precursor was lowered into the layer from up to 24 starts, held with its bonds half made, and annealed. The lowest structures were climbed to saddles, or scanned along those bonds. Where the top was low, the precursor was also drawn back out by stages, to look for a higher point on its way in. DFT then converged the best path's top and its products, but didn't follow the path between them. A saddle has a negative curvature in DFT along the reacting bonds, and may have soft unstable motions besides. Where none was reached, the top is a structure that springs held, without the springs' energy, which can lie above or below the true saddle. Where the way in has a top too, the values are for the one whose free energy at 500 K is estimated to be higher, and each rate takes whichever is higher by its own method and temperature. A second learned potential also annealed some of the best structures, and its structure is used where DFT found that clearly lower. A lower pose or path, or another reaction altogether, may exist.", "warnings": "The optimiser's points go through the program's interface for dynamics, which can warn of a trajectory's energy whenever the search jumps to an unrelated structure. A real change of electronic state at a given structure shows against its single point, and is then listed as a doubt.", "states": "All of these are r²SCAN+rVV10's, unless a key names another method. An atom's number is its place in the cell, and a bonded neighbour is any atom within about 1.3 times the sum of the covalent radii, which at a saddle can be a mere contact. Energies count from the surface before the step, with any arriving gas far away. Atoms' moments are Hirshfeld's. The dipole is the whole cell's, and is positive where its positive end is on top. The room above a site is the mean distance to the inhibitors' nearest heavy atom from points 1.5, 3 and 4.5 Å above it, each counted up to 6 Å. Positions are those of the precursor and the atoms that hold it, with the vacuum along +z.", "rates": "Rates are by transition-state theory, from each named method's energies on r²SCAN+rVV10's structures, with a value for each temperature. The spread is the range of the methods' logarithms. rev-vdW-DF2 and optB88-vdW are close kin, so their agreement shows little. Gases are ideal, with their translation, rigid rotation, symmetry number and spin. Vibrations from the clean face are r²SCAN+rVV10's harmonic ones for the same sort of state without the inhibitor, so they leave out any entropy that crowding takes. Estimated vibrations come from a rule of ours, which turns a gas's rigid motions into soft vibrations and is fitted to calculated ones, so their prefactors are only typical ones. On 919 calculated states, most of them outside that fit, it misses the free energy's thermal part by 12% on average (about 13-fold in a rate at 280 °C), and by far more with bulky ligands, so it's shifted to match a like calculated state where there is one. Every site is taken to cover 0.2 nm², to match the calculated one, to ignore its neighbours and to trap each molecule that strikes it while it's empty. Desorption follows from that by detailed balance. “At once” marks a constant over kT/h, about 10¹³ s⁻¹, where this theory fails and no spread is given. A reaction's rate is how fast an unreacted site is converted for good, if that were its only reaction. A product can fall back until its by-product leaves, or until a further step uses it up, which is assumed to take a second. Only the time that a site spends unreacted is counted, so a rate can exceed that step's. The rate includes the wait for a molecule, so it can't exceed the collisions, and methods that all reach that limit may still differ on the barrier. Tunnelling, other conformers and a weakly bound molecule's free gliding are left out, so the spread isn't the whole error. These are single steps on an ideal face, and not rates of growth."}, "known_errors": ["This method's transition states missed our check against measurements: r²SCAN+rVV10 put 18 of 19, mostly of small molecules on silicon and metals, lower against the gas than experiments do, and was off by 0.38 eV on average (76% of their mean size, or 3.7 decades in a rate at 250 °C), and rev-vdW-DF2 by 0.30 eV (59%). A second check judged r²SCAN+rVV10's mean errors by pass marks that we fixed beforehand. Its measurements are mostly of small molecules, and its desorptions mostly of weakly bound ones, near 200 K. The 55 free-energy barriers to desorption from metals were 22% off, mostly too high, which passes, but is no better than guessing one value for all (rev-vdW-DF2 was 30% off, mostly too low, and misses). Without Au and Ag r²SCAN+rVV10's error is 32%, which would miss. The 31 on bare oxides and graphite were 18% off, which passes (rev-vdW-DF2 was 29% off, and misses). The 20 prefactors of desorption were 1.5 decades off, mostly too high, which only just passes, but is no better than guessing one value for all. The 16 free-energy barriers to a first reaction on metals were 26% off, mostly too low, which misses (rev-vdW-DF2 was 26% off, mostly too low, and misses). The 14 free-energy barriers to a layer's decomposition on metals were 51% off, mostly too high, which misses, and is no better than guessing one value for all (rev-vdW-DF2 was 50% off, and misses). The worst was four times too high, in a perfect layer that left its fragments no free site, and 3 more layers gave no value. The 10 chances that a precursor reacts at a collision were 4.2 decades off, too high in 8, which misses, and is no better than guessing one value for all (rev-vdW-DF2 was 4.0 decades off, too high in 8, and misses). About half of those references are our estimates from the dose that saturates a face, whereas the calculation is for its best site. The 12 chances that H₂ or CH₄ reacts at a collision with a metal were 1.6 decades off, too high in 12, which passes (rev-vdW-DF2 was 1.0 decades off, too high in 10, and passes). The 43 full layers' densities were 27% off, which misses. On metals the outcome was right for 42 of 43 molecules that react on heating, and 18 of 27 that leave whole, which misses. Another 5 of its slowest cases hadn't ended. No rate was checked for a precursor of Mo, Ru or Hf, on a native oxide, or for any precursor on a layer.", "The layer is one packing in a small periodic cell, on an ideal slab, and a missing molecule repeats in every cell. A real layer has a range of gaps, and boundaries and dirt, and can spread aside to make room. A co-reactant can also change it, as by hydrolysing a silane's remaining ligands. So these numbers don't say whether a real film grows. No barrier in a layer has been checked against a measurement.", "Forty cases on layers were searched again, from another seed and with twice the effort. In r²SCAN+rVV10, 76 bound states moved by 0.06 eV on average (5% of the binding), and three were lower by 0.2 to 0.9 eV. 126 reactions' tops moved by 0.15 eV (13% of their mean distance from the gas's level): 12 were lower by 0.2 to 1.3 eV, and 14 higher by 0.2 to 1.0. So the fastest rate at 250 °C moved over a hundredfold on 17 of 75 faces. Both searches share their potentials and their rules for sites, and can miss the same path.", "Outside the rates, energies are electronic ones, extrapolated to no smearing, with no zero-point, thermal or entropy terms and no spin–orbit coupling. They hold for this slab and coverage, and the slab's size wasn't varied for this case.", "These are calculated steps on ideal slabs, and no forecast of whether or where a film grows, even where the methods agree. A rule that we built on such steps called 22 of 50 published cases of selective deposition rightly (44%), where always saying “no selectivity” gets 25."], "on_the_full_layer": {"the_layer_alone": {"room_above_the_roomiest_site_Å": 2.9, "work_function_eV": 3.71, "dipole_e_Å": -1.19}, "binding": {"value": {"quantity": "adsorption energy of the whole precursor, which is negative where it binds", "eV": {"r²SCAN+rVV10": -2.95, "optB88-vdW": -2.46, "rev-vdW-DF2": -2.12}, "agreement": "The slab's 3 methods with dispersion agree on the sign, and span 0.83 eV, or 28% of r²SCAN+rVV10's value."}, "held_by": "bonding of its Cl to the face's Ti and bonding of its Mo to an inhibitor's S", "shortest_distances_Å": {"its Mo to an inhibitor's S": 2.6, "its Cl to the face's Ti": 2.4}, "height_of_its_Mo_above_the_undisturbed_layer's_highest_heavy_atom_Å": -0.5, "bader_charge_of_the_bound_molecule_e": -1.29}, "reactions": [{"sort": "scission of its Mo–Cl bond", "equation": "MoCl₅ → MoCl₄* + Cl*", "outcome": "Its products lie above any top that was found, so it rises to them.", "values": [{"quantity": "reaction energy with all the products on the surface, from the layer and the gas apart", "eV": {"r²SCAN+rVV10": -1.96, "optB88-vdW": -1.68, "rev-vdW-DF2": -1.4}, "agreement": "The slab's 3 methods with dispersion agree on the sign, and span 0.56 eV, or 29% of r²SCAN+rVV10's value."}], "states": [{"state": "the products on the surface", "energy_eV": -1.96, "lengths_Å": {"Mo217–Cl221": 4.8, "Cl221–Ti133": 2.29}, "height_of_its_Mo_above_the_undisturbed_layer's_highest_heavy_atom_Å": 1.5, "bonded_neighbours_Å": {"Ti133": "N150 2.11, N151 2.13, N145 2.13, N146 2.14, N113 2.22, Cl221 2.29", "Mo217": "Cl222 2.25, Cl220 2.26, Cl219 2.27, Cl218 2.28, C187 2.65", "Cl221": "Ti133 2.29"}, "bader_charges_e": {"Ti133": 1.97, "Mo217": 1.83, "Cl221": -0.62}, "moments_muB": {"cell": 2.01, "Ti133": 0.0, "Mo217": 1.59, "Cl221": 0.0}, "work_function_eV": 4.62, "dipole_e_Å": -2.1}], "positions_Å": {"the products on the surface": "N113 12.02 2.68 10.28; Ti133 12.02 2.67 12.50; N145 10.00 3.34 12.34; N146 12.70 4.70 12.31; N150 11.38 0.67 12.34; N151 14.04 2.01 12.36; C187 15.60 5.50 16.18; Mo217 14.28 5.06 18.43; Cl218 13.25 4.54 20.40; Cl219 16.15 5.94 19.35; Cl220 14.38 2.92 17.70; Cl221 11.98 2.95 14.77; Cl222 12.64 6.39 17.64"}}, {"sort": "an attack at the S that anchors the inhibitor, with a ligand going to the face's Ti", "equation": "[C₄H₃S]* + MoCl₅ → Cl* + [C₄H₃S]MoCl₄*", "outcome": "Its products didn't keep their bonds as DFT relaxed them."}], "rates": {"celsius": [250, 400, 550], "gas_pressure_Pa": 10, "log10_collisions_with_a_site_per_second": [4.1, 4.1, 4.0], "the_whole_molecule": {"vibrations": "estimated", "entropy_of_adsorption_J_per_mol_K_at_400_C_and_1_bar": -208, "desorption": {"log10_prefactor_per_second_at_400_C": 18.7, "arrhenius_activation_energy_eV_at_400_C": {"r²SCAN+rVV10": 2.8, "rev-vdW-DF2": 1.98, "optB88-vdW": 2.31}, "log10_rate_constant_per_second": {"r²SCAN+rVV10": [-8.3, -2.2, 1.6], "rev-vdW-DF2": [-0.3, 3.9, 6.6], "optB88-vdW": [-3.6, 1.4, 4.6], "spread": [8.0, 6.1, 5.0]}}, "log10_share_of_sites_taken_if_it_did_not_react": {"r²SCAN+rVV10": [0.0, 0.0, 0.0], "rev-vdW-DF2": [0.0, -0.2, -2.6], "optB88-vdW": [0.0, 0.0, -0.6], "spread": [0.0, 0.2, 2.6]}}, "reactions": [{"equation": "MoCl₅ → MoCl₄* + Cl*", "note": "Its energy rises all the way to its products, with no transition state. By r²SCAN+rVV10 at 250 °C its product mostly falls back, so its rate rests on the assumed further step, and would be higher if that is quicker.", "vibrations": "from the clean face and estimated", "log10_rate_of_first_reaching_its_product_per_site_per_second": {"r²SCAN+rVV10": [3.4, 4.1, 4.0], "rev-vdW-DF2": [4.1, 4.1, 4.0], "optB88-vdW": [4.1, 4.1, 4.0], "spread": [0.7, 0.0, 0.0]}, "log10_rate_per_site_per_second": {"r²SCAN+rVV10": [-9.6, -7.4, -6.1], "rev-vdW-DF2": [-7.0, -5.6, -7.0], "optB88-vdW": [-7.5, -5.8, -5.4], "spread": [2.6, 1.8, 1.6]}}]}}, "on_the_layer_with_one_molecule_missing": {"doubts": ["Some of these results are doubtful; see the notes after them."], "the_layer_alone": {"room_above_the_roomiest_site_Å": 3.1, "work_function_eV": 3.66, "dipole_e_Å": -1.14}, "binding": {"value": {"quantity": "adsorption energy of the whole precursor, which is negative where it binds", "eV": {"r²SCAN+rVV10": -3.98, "optB88-vdW": -3.58, "rev-vdW-DF2": -3.25}, "agreement": "The slab's 3 methods with dispersion agree on the sign, and span 0.73 eV, or 18% of r²SCAN+rVV10's value."}, "held_by": "bonding of its Mo to an inhibitor's C and bonding of its Cl to the face's Ti", "shortest_distances_Å": {"its Cl to the face's Ti": 2.39, "its Mo to an inhibitor's C": 2.14}, "height_of_its_Mo_above_the_undisturbed_layer's_highest_heavy_atom_Å": -0.9, "bader_charge_of_the_bound_molecule_e": -1.1, "notes": ["rev-vdW-DF2's values are less sure, since the program warned of the layer alone (density in vacuum)."]}, "reactions": [{"sort": "scission of its Mo–Cl bond", "equation": "MoCl₅ → MoCl₄* + Cl*", "outcome": "DFT converged a saddle, which in the learned potential leads from the whole precursor to the products. On the way in between the inhibitors, the potential found no hump that lay above both its own top of the reaction and a level 1.1 eV under the gas.", "values": [{"quantity": "energy of the saddle, from the layer and the gas apart", "eV": {"r²SCAN+rVV10": -3.72, "optB88-vdW": -3.2, "rev-vdW-DF2": -2.85}, "agreement": "The slab's 3 methods with dispersion agree on the sign, and span 0.87 eV, or 23% of r²SCAN+rVV10's value."}, {"quantity": "barrier, from the bound precursor to the saddle", "eV": {"r²SCAN+rVV10": 0.26, "optB88-vdW": 0.38, "rev-vdW-DF2": 0.4}, "agreement": "The slab's 3 methods with dispersion span 0.14 eV, or 54% of r²SCAN+rVV10's value."}, {"quantity": "that top less the same reaction's on the clean face, each from its own reactants apart, in its own cell and at its own best site, which needn't be the same one", "eV": {"r²SCAN+rVV10": 1.91, "optB88-vdW": 1.87, "rev-vdW-DF2": 1.98}, "agreement": "The slab's 3 methods with dispersion agree on the sign, and span 0.11 eV, or 6% of r²SCAN+rVV10's value."}, {"quantity": "reaction energy with all the products on the surface, from the layer and the gas apart", "eV": {"r²SCAN+rVV10": -4.42, "optB88-vdW": -3.8, "rev-vdW-DF2": -3.45}, "agreement": "The slab's 3 methods with dispersion agree on the sign, and span 0.97 eV, or 22% of r²SCAN+rVV10's value."}], "notes": ["rev-vdW-DF2's values are less sure, since the program warned of the layer alone (density in vacuum)."], "states": [{"state": "the reaction's top", "energy_eV": -3.72, "lengths_Å": {"Mo209–Cl213": 3.35, "Cl213–Ti140": 2.43}, "height_of_its_Mo_above_the_undisturbed_layer's_highest_heavy_atom_Å": -1.0, "bonded_neighbours_Å": {"Ti140": "N146 2.12, N158 2.12, N120 2.13, N142 2.13, N145 2.15, Cl213 2.43", "Mo209": "C189 2.13, Cl212 2.32, Cl211 2.34, Cl214 2.49, Cl210 2.55", "Cl213": "Ti140 2.43"}, "bader_charges_e": {"Ti140": 1.95, "Mo209": 1.68, "Cl213": -0.66}, "moments_muB": {"cell": 2.65, "Ti140": 0.0, "Mo209": 2.17, "Cl213": 0.02}, "work_function_eV": 4.64, "dipole_e_Å": -2.12}, {"state": "the products on the surface", "energy_eV": -4.42, "lengths_Å": {"Mo209–Cl213": 4.29, "Cl213–Ti140": 3.84}, "height_of_its_Mo_above_the_undisturbed_layer's_highest_heavy_atom_Å": -1.0, "bonded_neighbours_Å": {"Ti140": "N158 2.10, N120 2.10, N146 2.10, N142 2.12, N145 2.14, Cl210 2.47", "Mo209": "C189 2.07, Cl212 2.32, Cl211 2.34, Cl210 2.48, Cl214 2.55", "Cl213": "Ti133 2.26"}, "bader_charges_e": {"Ti140": 1.95, "Mo209": 1.65, "Cl213": -0.59}, "moments_muB": {"cell": 2.88, "Ti140": 0.02, "Mo209": 2.17, "Cl213": 0.0}, "work_function_eV": 4.62, "dipole_e_Å": -2.11}], "positions_Å": {"the reaction's top": "N120 10.68 5.34 10.28; Ti123 12.03 9.36 12.37; Ti137 9.39 7.98 12.42; Ti140 10.72 5.31 12.41; N142 8.70 5.99 12.31; N145 9.98 3.30 12.28; N146 12.74 4.70 12.23; N158 11.38 7.33 12.33; C189 13.82 6.71 14.94; Mo209 12.04 7.40 15.90; Cl210 9.71 7.61 14.88; Cl211 13.32 8.39 17.58; Cl212 11.26 5.88 17.46; Cl213 11.24 4.42 14.60; Cl214 12.22 9.62 14.78"}}], "not_searched": ["No further reaction was searched, since in the learned potential the precursor reacts freely with the face itself."], "note_on_the_rates": "The bound precursor hardly leaves at these temperatures, so its metal is taken up however slowly it then reacts.", "rates": {"celsius": [250, 400, 550], "gas_pressure_Pa": 10, "log10_collisions_with_a_site_per_second": [4.1, 4.1, 4.0], "the_whole_molecule": {"vibrations": "estimated", "entropy_of_adsorption_J_per_mol_K_at_400_C_and_1_bar": -218, "desorption": {"log10_prefactor_per_second_at_400_C": 19.3, "arrhenius_activation_energy_eV_at_400_C": {"r²SCAN+rVV10": 3.9, "rev-vdW-DF2": 3.16, "optB88-vdW": 3.49}, "log10_rate_constant_per_second": {"r²SCAN+rVV10": [-18.3, -9.9, -4.6], "rev-vdW-DF2": [-11.2, -4.4, -0.1], "optB88-vdW": [-14.4, -6.9, -2.1], "spread": [7.1, 5.5, 4.5]}}, "log10_share_of_sites_taken_if_it_did_not_react": {"r²SCAN+rVV10": [0.0, 0.0, 0.0], "rev-vdW-DF2": [0.0, 0.0, 0.0], "optB88-vdW": [0.0, 0.0, 0.0], "spread": [0.0, 0.0, 0.0]}}, "reactions": [{"equation": "MoCl₅ → MoCl₄* + Cl*", "note": "By r²SCAN+rVV10 at 400 °C its product mostly falls back, so its rate rests on the assumed further step, and would be higher if that is quicker.", "vibrations": "from the clean face and estimated", "over_its_transition_state_from_the_bound_molecule": {"log10_prefactor_per_second_at_400_C": 13.2, "arrhenius_activation_energy_eV_at_400_C": {"r²SCAN+rVV10": 0.32, "rev-vdW-DF2": 0.46, "optB88-vdW": 0.44}, "log10_rate_constant_per_second": {"r²SCAN+rVV10": [10.2, 10.8, 11.3], "rev-vdW-DF2": [8.8, 9.8, 10.4], "optB88-vdW": [9.0, 9.9, 10.5], "spread": [1.4, 1.0, 0.9]}}, "log10_reverse_rate_constant_per_second": {"r²SCAN+rVV10": [6.0, 7.5, 8.4], "rev-vdW-DF2": [6.9, 8.2, 9.0], "optB88-vdW": [6.9, 8.2, 9.0], "spread": [0.9, 0.7, 0.6]}, "log10_rate_of_first_reaching_its_product_per_site_per_second": {"r²SCAN+rVV10": [4.1, 4.1, 4.0], "rev-vdW-DF2": [4.1, 4.1, 4.0], "optB88-vdW": [4.1, 4.1, 4.0], "spread": [0.0, 0.0, 0.0]}, "log10_rate_per_site_per_second": {"r²SCAN+rVV10": [3.9, 3.3, 2.8], "rev-vdW-DF2": [1.9, 1.6, 1.4], "optB88-vdW": [2.1, 1.8, 1.6], "spread": [2.0, 1.7, 1.4]}}]}, "notes_on_the_results": {"doubts": ["The program warned of the electronic state or energy of the layer alone (density in vacuum)."]}}, "run_times": ["annealing of the layer with the learned potential PET-MAD and D3(BJ), 2 runs (208 to 216 atoms): 447 to 828 s each on 16 vCPUs (AMD EPYC).", "search for the precursor's poses on the layer with the learned potential PET-MAD and D3(BJ), 2 runs (214 to 222 atoms): 1,174 to 1,314 s each on 16 vCPUs (AMD EPYC).", "search for the precursor's reaction in the layer with the learned potential PET-MAD and D3(BJ), 3 runs (214 to 222 atoms): 3,589 to 4,380 s each on 16 vCPUs (AMD EPYC).", "r²SCAN+rVV10 relaxation of a molecule in the DFT code, with the learned potential PET-MAD choosing the steps (6 atoms): 102 s on 8 vCPUs (AMD EPYC).", "r²SCAN+rVV10 single point of a molecule in the DFT code, with a search for lower electronic states (6 atoms): 49 s on 8 vCPUs (AMD EPYC).", "r²SCAN+rVV10 relaxation, with the learned potential PET-MAD choosing the steps, 9 runs (214 to 222 atoms): 397 to 4,771 s each on 32 vCPUs (AMD EPYC, Intel Xeon).", "anneals by molecular dynamics, and relaxations with a learned potential, and not DFT, 5 runs (214 to 222 atoms): 146 to 220 s each on one shared H100.", "r²SCAN+rVV10 relaxation, with the learned potential PET-MAD choosing the steps, 4 runs (208 to 216 atoms): 70 to 768 s each on 16 vCPUs (AMD EPYC, Intel Xeon).", "r²SCAN+rVV10 single point, with a search for lower electronic states, 2 runs (208 to 216 atoms): 967 to 1,209 s each on 16 vCPUs (AMD EPYC, Intel Xeon).", "r²SCAN+rVV10 single point, with a search for lower electronic states, 7 runs (214 to 222 atoms): 368 to 2,293 s each on 32 vCPUs (AMD EPYC, Intel Xeon).", "r²SCAN+rVV10 search for a saddle in the DFT code, with the learned potential PET-MAD choosing the steps, 4 runs (214 to 222 atoms): 1,655 to 6,620 s each on 32 vCPUs (AMD EPYC, Intel Xeon).", "rev-vdW-DF2 single point, with a search for lower electronic states, 2 runs (208 to 216 atoms): 465 to 630 s each on 16 vCPUs (AMD EPYC, Intel Xeon).", "optB88-vdW single point, with a search for lower electronic states, 2 runs (208 to 216 atoms): 356 to 1,341 s each on 16 vCPUs (AMD EPYC, Intel Xeon).", "rev-vdW-DF2 single point of a molecule in the DFT code, with a search for lower electronic states (6 atoms): 35 s on 8 vCPUs (AMD EPYC).", "optB88-vdW single point of a molecule in the DFT code, with a search for lower electronic states (6 atoms): 52 s on 8 vCPUs (AMD EPYC).", "rev-vdW-DF2 single point, with a search for lower electronic states, 7 runs (214 to 222 atoms): 221 to 1,458 s each on 32 vCPUs (AMD EPYC, Intel Xeon).", "optB88-vdW single point, with a search for lower electronic states, 7 runs (214 to 222 atoms): 202 to 1,315 s each on 32 vCPUs (AMD EPYC, Intel Xeon)."]}